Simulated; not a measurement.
{"formula": "Cs2NpO2S2", "space_group": "C2/m", "property": "Bader charges", "method": {"name": "r²SCAN+rVV10, with Bader's analysis of the density", "program": "our DFT code", "known_error": "In our tests on over 100 crystals, our DFT code's and VASP's mean charges of an element differed by 0.01 e in the median, and by about 0.3 e at most, in perchlorates, where our DFT code's match a calculation with all the electrons."}, "notes": ["A Bader charge is not an oxidation state: in a salt it's usually smaller, and in an alloy it also counts how the atoms share the space.", "Our own script averages the atoms' charges, and gives any maximum of the density on a bond between two like atoms of a non-metal or metalloid to those atoms.", "The values leave out spin–orbit coupling.", "The remaining notes are on the crystal's structure and ground state.", "A partly filled 5f shell has several states in r²SCAN, and a calculation can end in one that is up to 0.1 eV per atom above the lowest, with another gap and another ranking of the magnetic orders.", "The ground state's moments on neptunium are the spins alone, without the orbital moments that spin–orbit coupling brings. The real moments on neptunium, and their order, may be quite different, or they may vanish.", "r²SCAN puts the filled 5f levels of neptunium too high and the empty ones too low, so the real gap may be much wider than r²SCAN's.", "With spin–orbit coupling a gap in r²SCAN+rVV10 is usually too narrow, so it needn't be nearer the real one than the gap without.", "r²SCAN+rVV10 can choose the wrong magnetic order, or give one to a crystal that really has none."], "structure": {"cell": {"a": 13.367, "b": 4.102, "c": 7.796, "beta": 118.85}, "sites": [["Cs", "4i", 0.1753, 0, 0.6882], ["Np", "2a", 0, 0, 0], ["O", "4i", 0.1487, 0, 0.0609], ["S", "4i", 0.4599, 0, 0.7472]], "relaxed_in": "r²SCAN+rVV10", "starting_structure": "a calculated one from the Alexandria database"}, "values": {"mean_charges_e": {"Cs": 0.84, "Np": 2.48, "O": -0.99, "S": -1.09}, "mean_basin_volumes_Å3": {"Cs": 36.0, "Np": 16.4, "O": 16.2, "S": 33.2}}, "ground_state": {"method": "r²SCAN+rVV10", "program": "our DFT code", "energy_above_hull_meV_per_atom": 47, "magnetic_order": "antiferromagnetic"}, "run_times": {"this_property": ["Our DFT code, r²SCAN+rVV10 single point with Bader charges (14 atoms, 144 k-points, spin-polarised): 2.5 min on 16 vCPUs (Intel Xeon)."]}}